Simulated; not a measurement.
{"formula": "CaNb2O4", "space_group": "Pbcm", "property": "effective masses", "method": {"name": "r²SCAN without spin–orbit coupling or phonons, as the bare bands' conductivity masses, averaged over each edge's carriers at 300 K", "program": "The DFT code and BoltzTraP2 26.3.1", "known_error": "In our tests against HSE06 with spin–orbit coupling, r²SCAN's mean masses were 8% off for the electrons of 12 semiconductors and 13% off for the holes of nine, which were mostly too light."}, "notes": ["A carrier's mass is the harmonic mean over directions.", "The distance to the next band is the least at one k-point, among the states within 0.1 eV of the edge.", "Coordinates of k are in the reciprocal axes of the conventional cell.", "The remaining notes are on the crystal's structure and ground state.", "The gap in r²SCAN is typically 20 to 30% too narrow, by our tests."], "values": {"electron_mass_mₑ": 1.2, "electron_masses_by_direction_mₑ": {"along b": 0.96, "along c": 1.2, "along a": 1.8}, "electron_density_of_states_mass_mₑ": 2.1, "effective_density_of_conduction_states_at_300_K_per_cm3": 7.9e+19, "conduction_bottom_at": "near k = (0, 0, 0.33)", "distance_to_the_next_conduction_band_eV": 0.05, "hole_mass_mₑ": 0.71, "hole_masses_by_direction_mₑ": {"along a": 0.61, "along c": 0.64, "along b": 0.98}, "hole_density_of_states_mass_mₑ": 0.7, "effective_density_of_valence_states_at_300_K_per_cm3": 1.5e+19, "valence_top_at": "Γ", "distance_to_the_next_valence_band_eV": 0.32}, "structure": {"cell": {"a": 5.058, "b": 11.896, "c": 5.844}, "sites": [["Ca", "4d", 0.1914, 0.0038, 0.25], ["Nb", "4c", 0.3441, 0.25, 0], ["Nb", "4d", 0.1596, 0.7463, 0.25], ["O", "4d", 0.4859, 0.8565, 0.25], ["O", "4d", 0.494, 0.6401, 0.25], ["O", "8e", 0.0075, 0.1378, 0.5043]], "relaxed_in": "r²SCAN", "starting_structure": "a measured one from the Crystallography Open Database"}, "ground_state": {"method": "r²SCAN", "program": "dft", "energy_above_hull_meV_per_atom": 0, "magnetic_order": "none"}, "run_times": {"this_property": ["r²SCAN single point with band energies, 6 runs (28 atoms, 24 k-points): from 8 s (bands at 36 k-points) to 59 s (bands at 320 k-points) on 16 vCPUs (AMD EPYC), summing to 3.3 min.", "r²SCAN single point with band energies (28 atoms, 24 k-points, bands at 1 k-point): 15 s on 4 vCPUs (AMD EPYC).", "BoltzTraP2, band interpolation and Boltzmann transport (28 atoms, 6 bands, 592 irreducible k-points): 13 s on 4 vCPUs (AMD EPYC).", "Together these used 55 vCPU-minutes."]}}